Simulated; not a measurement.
{"formula": "Na3NiO3", "space_group": "P-1", "property": "magnetic ordering temperature, exchange couplings and magnons", "method": {"name": "r²SCAN+U (U = 2.4 eV on Ni) fit to collinear orders' energies, with a classical Monte Carlo", "program": "The DFT code and UppASD 6.0.2", "known_error": "On oxides and fluorides with a U it was mostly too low, and came within a quarter of the measured ordering temperature for 7 of 9 in our first test but only 1 of 11 in a second, where it gave 0.1 to 2 times the measured one, and it was far too high for a ferromagnetic iodide."}, "notes": ["These values belong to the calculated collinear order, which may well not be the real one, and another order would have others.", "The couplings are from the energies of collinear orders, with the relaxed crystal held. 23 runs were made, in cells of up to 28 atoms. The k-meshes have 24 to 48 points.", "The Curie–Weiss temperature is much rougher than an ordering temperature, and can have the wrong sign where couplings compete.", "A coupling's neighbours are the number of such pairs that an atom of its first site has, on average.", "With the same couplings, quantum spins S would have mean-field and Curie–Weiss temperatures (S + 1)/S times as large as these classical ones.", "With a U the couplings and magnons may still be too strong. Classical spins order too low, which can hide that in the temperature.", "The remaining notes are on the crystal's structure and ground state.", "In our tests on oxides, the gap in r²SCAN with a U missed measured ones by 0.5 eV on average, and was about as often too wide as too narrow.", "r²SCAN+U can choose the wrong magnetic order, or give one to a crystal that really has none."], "caution": "Some of these results are doubtful; see the notes after them.", "structure": {"cell": {"a": 5.712, "b": 5.816, "c": 6.288, "alpha": 64.71, "beta": 89.17, "gamma": 85.99}, "sites": [["Na", "2i", 0.0587, 0.2697, 0.4429], ["Na", "2i", 0.1397, 0.2638, 0.9836], ["Na", "2i", 0.4364, 0.7599, 0.7448], ["Ni", "2i", 0.3719, 0.6858, 0.3131], ["O", "2i", 0.2423, 0.5948, 0.102], ["O", "2i", 0.2556, 0.9668, 0.3465], ["O", "2i", 0.3067, 0.4189, 0.629]], "relaxed_in": "r²SCAN+U (U = 2.4 eV on Ni)", "starting_structure": "a calculated one from the Materials Project"}, "values": {"neel_temperature_K": 13, "mean_field_temperature_K": 68, "curie_weiss_temperature_K": 49, "model_keeps_the_order": null, "magnon_bandwidth_meV": null, "mean_spins_with_what_they_induce_μB": {"Ni": 3.0}, "chief_couplings": [{"pair": "Ni–Ni", "distance_Å": 2.77, "neighbours": 1, "spins": "parallel", "J_meV": 14.5}, {"pair": "Ni–Ni", "distance_Å": 4.39, "neighbours": 1, "spins": "opposed", "J_meV": -0.13}, {"pair": "Ni–Ni", "distance_Å": 4.99, "neighbours": 1, "spins": "parallel", "J_meV": -0.28}, {"pair": "Ni–Ni", "distance_Å": 5.38, "neighbours": 1, "spins": "opposed", "J_meV": -0.6}, {"pair": "Ni–Ni", "distance_Å": 5.41, "neighbours": 1, "spins": "parallel", "J_meV": 0.1}, {"pair": "Ni–Ni", "distance_Å": 5.71, "neighbours": 2, "spins": "parallel", "J_meV": 0.5}, {"pair": "Ni–Ni", "distance_Å": 5.74, "neighbours": 1, "spins": "opposed", "J_meV": -0.8}, {"pair": "Ni–Ni", "distance_Å": 5.82, "neighbours": 2, "spins": "parallel", "J_meV": -0.24}, {"pair": "Ni–Ni", "distance_Å": 6.29, "neighbours": 2, "spins": "opposed", "J_meV": -0.34}, {"pair": "Ni–Ni", "distance_Å": 6.47, "neighbours": 1, "spins": "parallel", "J_meV": 0.05}, {"pair": "Ni–Ni", "distance_Å": 6.49, "neighbours": 2, "spins": "opposed", "J_meV": 0.24}, {"pair": "Ni–Ni", "distance_Å": 6.87, "neighbours": 1, "spins": "opposed", "J_meV": -0.7}]}, "ground_state": {"method": "r²SCAN+U", "program": "dft", "energy_above_hull_meV_per_atom": 19, "magnetic_order": "antiferromagnetic"}, "notes_on_the_results": {"notes": ["They are fitted to E = −Σ J e·e over pairs of unit vectors, so a positive J favours parallel spins. There are 12 couplings, out to 6.9 Å, which take in those of longer bonds. The fit misses the energies by 0.05 meV per spin, where those energies span 17 meV per spin.", "All of one atom's couplings add up to: Ni +17.4 meV. In such a sum each counts as positive where it favours this order. In the model, parallel spins lie 2.4 meV per spin above this order, with the structure held.", "Cooled in UppASD, the model ends in a spiral or canted state, 0.06 meV per spin below this order. That gain is 0.7% of the cooled state's energy. In that state the Ni–Ni pairs at 5.82 Å that are parallel in this order have a mean cosine of 0.00, and the Ni–Ni pairs at 6.49 Å that are opposed in this order have a mean cosine of 0.00. The gain is under twice what the fit misses its own energies by, so it doesn't show which state is really lower.", "In a classical Monte Carlo (UppASD) the cooled state orders at 13 K, against 68 K in mean field. That state isn't the collinear order that was calculated, but is nearly level with it and has no net moment either, so its temperatures are taken for the crystal's."]}, "run_times": {"this_property": ["r²SCAN+U single point, 21 runs (28 atoms, spin-polarised): from 8 s to 37 s (both of those: 24 k-points) on 16 vCPUs, summing to 5.9 min.", "r²SCAN+U single point, 2 runs (14 atoms, 48 k-points, spin-polarised): 24 to 51 s each on 4 vCPUs (Intel Xeon).", "UppASD, classical Heisenberg Monte Carlo temperature scan with the model's ground state (4 spins and 32 couplings per cell, supercells of some thousands of spins): 19 s on 16 vCPUs (Intel Xeon).", "Together these used 1.7 vCPU-hours."]}}